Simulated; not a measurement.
{"formula": "Ti3GeC2", "space_group": "P6_3/mmc", "property": "relaxed structure and ground state", "method": {"name": "r²SCAN", "program": "VASP 6.6.1", "in_general": "The crystal is relaxed with density functional theory in VASP, a plane-wave PAW code, using r²SCAN, a meta-GGA functional, with spin. DFT starts from a learned potential's guess (PET-MAD or PET-OMat) where that lies near the starting structure, and from the starting structure too where the guess goes far. A few collinear magnetic orders are tried wherever a moment survives, and the relaxation keeps the starting symmetry unless such an order lowers it. All this is at 0 K, for perfectly ordered crystals, without zero-point energy, spin–orbit coupling, a Hubbard U or long-range dispersion forces. VASP gives the energies, forces and stresses, and our own optimiser moves the atoms and the cell, with the stress corrected for the finite cutoff."}, "values": {"volume_Å3_per_atom": 12.27, "density_g_per_cm3": 5.42, "formation_energy_eV_per_atom": -0.954, "cohesive_energy_eV_per_atom": 6.47, "band_gap_eV": 0.0, "magnetic_order": "none"}, "structure": {"cell": {"a": 3.091, "c": 17.792}, "sites": [["Ti", "2a", 0, 0, 0], ["Ti", "4f", "1/3", "2/3", 0.1328], ["Ge", "2b", 0, 0, 0.25], ["C", "4f", "1/3", "2/3", 0.572]], "relaxed_in": "r²SCAN", "starting_structure": "a calculated one from the Materials Project", "before_relaxation": {"space_group": "P6_3/mmc", "cell": {"a": 3.092, "c": 17.814}, "sites": [["Ti", "2a", 0, 0, 0], ["Ti", "4f", "1/3", "2/3", 0.133], ["Ge", "2b", 0, 0, 0.25], ["C", "4f", "1/3", "2/3", 0.572]]}}, "notes_on_the_results": {"notes": ["Relaxed Ti₃GeC₂: space group P6_3/mmc, 12 atoms in the primitive cell, 12.27 Å³ per atom, 5.42 g/cm³", "Neighbours: Ti1 has 6 C at 2.20 Å and 12 Ti (6 at 2.96 and 6 at 3.09 Å) [TiC₆ octahedron]. Ti2 has 3 C at 2.09 Å, 3 Ge at 2.74 Å and 9 Ti (3 at 2.96 and 6 at 3.09 Å). Ge has 6 Ti at 2.74 Å and 6 Ge at 3.09 Å [anticuboctahedron]. C has 6 Ti (3 at 2.09 and 3 at 2.20 Å) [CTi₆ octahedron, angles 87 to 96°].", "Formation energy: −0.954 eV per atom, from ω-Ti (space group P6/mmm, lower in r²SCAN than its usual form), Ge (space group Fd-3m) and graphite (space group P6_3/mmc).", "Magnetism: no moments. No lower state came from starting with parallel spins.", "Band gap (r²SCAN): none, so it is a metal. Its electrons could fill whole bands, but these overlap the next by at least 1.17 eV. The density of states at the Fermi level, averaged over about 0.1 eV, is 0.30 per eV per atom."]}, "run_times": {"this_calculation": ["VASP, r²SCAN single point, 4 runs (12 atoms): from 1.8 min (36 k-points, spin-polarised, light settings) to 5.2 min (507 k-points) on 4 vCPUs, summing to 14 min.", "The learned potential PET-OMat, finite-difference Hessian to precondition DFT's relaxation, 2 runs (12 atoms): 7 to 10 s each on 4 vCPUs (Intel Xeon).", "VASP, r²SCAN relaxation, 2 runs (12 atoms): 4.0 min (507 k-points, 2 steps) and 4.2 min (200 k-points, 3 steps) on 16 vCPUs (AMD EPYC).", "VASP, r²SCAN single point with band energies (12 atoms, 507 k-points, bands at 90 k-points): 3.6 min on 16 vCPUs (AMD EPYC).", "Together these used 4.1 vCPU-hours."]}}